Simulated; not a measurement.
{"property": "hyperfine couplings of a paramagnetic defect, as ESR and ENDOR would see them", "host": "α-quartz SiO₂", "formula": "SiO2", "defect": "Al on a site of Si next to an interstitial Na", "symbol": "Al_Si–Na_i", "charge": -1, "spin_S": "1/2", "method": "Every coupling is calculated by DFT, and not measured, in the plane-wave PAW program VASP 6.6.1 (a patched build), with the tensors as in Szász, Hornos, Marsman and Gali (Phys. Rev. B 88, 075202). Each is under its method's name: the screened hybrid HSE06; DD-PBE0, an unscreened hybrid with a share of 1/ε∞ = 0.417 of exact exchange (with ε∞ from r²SCAN in our DFT code); the meta-GGA r²SCAN; or the GGA PBEsol. With less exact exchange a trapped carrier tends to spread further. The cell has 144 sites, on r²SCAN's lattice from our DFT code, with the Γ point alone, a cutoff of 400 eV and the PAW files Al_GW, Na_pv, O and Si_GW. The starting structure and the spin came from an earlier search over sites, shapes and spins, in r²SCAN and HSE06 in our DFT code. HSE06 relaxed it at that spin, aiming at forces under 0.05 eV/Å. Each method was then made self-consistent at that one structure and spin, from HSE06's orbitals. The contact term includes VASP's perturbative term for the core's polarisation at O, which VASP finds with a GGA's potential in every method. It leaves out the frozen core's polarisation at Al, Na and Si. The calculation is scalar-relativistic, with no spin–orbit coupling, and so has no g shift and no orbital term. It has no vibrations either. Nuclear spins, moments and abundances are from EasySpin's table, after Stone (IAEA INDC(NDS)-0658 and 0650).", "lab_check": "For nuclei other than transition-metal guests' own, the method passed its check against 73 measured couplings of 45 centres: HSE06's median error in a coupling's size was 7%, with 65 within 30%. DD-PBE0's was 7%, r²SCAN's 10% and PBEsol's 19%. HSE06's median error in 16 measured quadrupole couplings' sizes was 8%, and 58 of 71 centres had the point group of their source's model. Signs weren't checked, and many of the measured values were read from abstracts or from others' tables. Another 8 measured centres have no finished calculation.", "known_error": "In tests in HSE06 on a few centres, the largest coupling of the atom with the most spin changed by up to 7% in a cell twice as large (5 centres, in SiC, AlN, Si₃N₄ and HfO₂), by up to 3% with a higher cutoff and finer grids (9 centres), and by under 1% when relaxed further (10). In the first two of those tests, weaker couplings changed by up to 11% and 6%. All of those were at the Γ point. For five more centres in smaller cells of InGaZnO₄, In₂O₃ and ZnO, three of them at a mean-value point, the higher cutoff and finer grids changed none by over 4%. In narrower gaps the spin reaches further, and the errors are larger: for Se⁺ in Si, in PBEsol, 512 sites on a mesh changed the nearest Si's coupling by about 20%, and a weaker one by over a factor of two. Each PAW file was tested on a few small radicals or free ions, against all-electron X2C in PySCF in the same functional, with the coupling's operator by our own code. Each isotope below has VASP's error in a for the worst test with s-like spin, and for the worst with pure p or d spin, whose a comes from polarisation alone, where there was such a test. Those errors are percentages of the all-electron HSE06 value, and a positive one lies on the side away from zero. With p or d spin, much of r²SCAN's and PBEsol's difference from HSE06 in a is this error in the core's treatment, so b and the atoms' spins compare the functionals more fairly. The field gradients weren't tested in that way. Quadrupole couplings of B, Zn, Ga, Ge and In may be somewhat off. Searching 61 defects again, with three times the random moves, found a lower state at 7 of their 183 stable charges (4%).", "definitions": "Couplings are for H = S·A·I, with the state's whole spin S, and include the sign of the isotope's magnetic moment. The isotropic part a is the contact term. The axial part b is half of the dipolar principal value of largest size, so an axial tensor has a + 2b along its axis and a − b across it. At g = 2, 28.0 MHz splits a line by 1 mT. Vzz is the electric field gradient's principal value of largest size, and η is |Vxx − Vyy|/|Vzz|. In the methods other than HSE06, b and Vzz are from the principal values whose axes lie nearest to HSE06's. An atom's spin is the net spin, in electrons, of all the space that is nearer to it than to any other atom, so a vacancy's is shared among its neighbours. The parts by angular momentum are those within its PAW sphere, which misses much of a diffuse orbital and can take in some of a neighbour's. Places are in Å from the defect's middle. They and the axes are in the Cartesian frame of the primitive cell below. A small v is a vacancy.", "notes": ["In the search this charge was never the lowest, at any Fermi level in the gap, so it would be seen only out of equilibrium, as after light or irradiation.", "The quadrupole coupling of Al may be somewhat too small, through its PAW file."], "structure_in_HSE06": {"in_words": "One Na lies between the sites, with 6 O at 2.19 to 2.43 Å, 2 Si at 2.70 to 2.80 Å and 1 Al at 2.82 Å. One Al lies 0.32 Å from a 4-fold site of Si, with 4 O at 1.71 to 1.78 Å. Those two atoms are 2.82 Å apart.", "atoms_as_element_x_y_z_spin": ["Na -0.84 -1.12 0.18 0.00", "Al 0.84 1.12 -0.18 0.00", "O 0.39 2.48 -1.10 0.00", "O 2.45 1.26 0.40 0.00", "O -0.29 0.80 1.08 0.03", "O 0.80 -0.34 -1.21 0.00", "O -2.39 -2.29 -0.93 0.00", "O -2.59 0.51 0.07 0.13", "Si -1.84 0.93 1.63 0.55"]}, "spin_on_all_atoms_by_element": {"HSE06": {"Al": 0.0, "Na": 0.0, "O": 0.42, "Si": 0.57}, "DD-PBE0": {"Al": 0.0, "Na": 0.0, "O": 0.41, "Si": 0.58}, "r²SCAN": {"Al": 0.0, "Na": 0.0, "O": 0.43, "Si": 0.56}, "PBEsol": {"Al": 0.0, "Na": 0.01, "O": 0.46, "Si": 0.53}}, "isotopes": {"²³Na": {"I": "3/2", "γ/2π_MHz/T": 11.269, "Q_barn": 0.104, "natural_abundance_percent": 100.0, "tests_on_radicals": {"with s-like spin": {"all_electron_a_in_HSE06_MHz": 877, "VASP's_error_percent": {"HSE06": -3, "r²SCAN": -13, "PBEsol": -3}}}}, "²⁷Al": {"I": "5/2", "γ/2π_MHz/T": 11.103, "Q_barn": 0.1466, "natural_abundance_percent": 100.0, "tests_on_radicals": {"with s-like spin": {"all_electron_a_in_HSE06_MHz": 640, "VASP's_error_percent": {"HSE06": -1, "r²SCAN": -5, "PBEsol": 0}}, "with pure p spin": {"all_electron_a_in_HSE06_MHz": -118, "VASP's_error_percent": {"HSE06": 4, "r²SCAN": 11, "PBEsol": -4}}, "VASP's_error_in_b_in_HSE06_percent": 0}}, "²⁹Si": {"I": "1/2", "γ/2π_MHz/T": -8.465, "natural_abundance_percent": 4.6832, "tests_on_radicals": {"with s-like spin": {"all_electron_a_in_HSE06_MHz": -416, "VASP's_error_percent": {"HSE06": 1, "r²SCAN": -5, "PBEsol": 2}}, "with pure p spin": {"all_electron_a_in_HSE06_MHz": -145, "VASP's_error_percent": {"HSE06": 3, "r²SCAN": -15, "PBEsol": 8}}, "VASP's_error_in_b_in_HSE06_percent": -1}}, "¹⁷O": {"I": "5/2", "γ/2π_MHz/T": -5.774, "Q_barn": -0.0256, "natural_abundance_percent": 0.038, "tests_on_radicals": {"with s-like spin": {"all_electron_a_in_HSE06_MHz": -275, "VASP's_error_percent": {"HSE06": 3, "r²SCAN": 15, "PBEsol": 6}}, "with pure p spin": {"all_electron_a_in_HSE06_MHz": -58.8, "VASP's_error_percent": {"HSE06": 5, "r²SCAN": 69, "PBEsol": 19}}, "VASP's_error_in_b_in_HSE06_percent": 2}}}, "about_the_shells": "No symmetry was imposed on the runs. The approximate point group has those of the crystal's operations that keep the nearby atoms within 0.07 Å (0.2 Å in a flexible network, if its bonds match), and the main spins and their couplings within 15%, in HSE06 or on a mesh if one was run. Spins and tensors are averaged over it, since the supercell and its k-point often have less symmetry than the defect. Where they split like nuclei by more than that, the group found is too low. A shell is the nuclei of one element that lie about as far from the defect's middle and whose principal values match within about 5% of the largest, by symmetry or by chance. Its values are their mean, and its place, neighbours and axis are those of one of them. Only the defect's own atoms, those with the most spin and the most strongly coupled are given, and none that lies nearly as close to the defect's image in the next cell. The values are for one frozen structure, whose spin can be gathered on fewer atoms than ESR finds. A real centre that hops or tunnels between like distortions shows their average, and one on another of the host's sites may differ.", "approximate_point_group": "C1", "shells": [{"nucleus": "²³Na", "count": 1, "role": "the defect's own", "place_Å": "-0.84 -1.12 0.18", "from_the_nearest_atom_with_the_most_spin_Å": 2.7, "neighbours": "6 O at 2.19 to 2.43 Å", "spin_on_each_atom": {"HSE06": 0.003, "DD-PBE0": 0.003, "r²SCAN": 0.004, "PBEsol": 0.005}, "spin_in_its_sphere_in_HSE06": {"s": 0.001}, "isotropic_a_MHz": {"HSE06": 8.53, "DD-PBE0": 6.37, "r²SCAN": 9.93, "PBEsol": 14.7}, "axial_b_MHz": {"HSE06": 0.46, "DD-PBE0": 0.46, "r²SCAN": 0.44, "PBEsol": 0.42}, "principal_values_in_HSE06_MHz": [9.45, 8.12, 8.03], "axis_of_b_in_HSE06": "-0.48 0.81 0.34", "quadrupole_coupling_eQVzz/h_MHz": {"HSE06": -4.09, "DD-PBE0": -4.03, "r²SCAN": -3.95, "PBEsol": -3.8}, "η_in_HSE06": 0.65}, {"nucleus": "²⁷Al", "count": 1, "role": "the defect's own", "place_Å": "0.84 1.12 -0.18", "from_the_nearest_atom_with_the_most_spin_Å": 3.24, "neighbours": "4 O at 1.71 to 1.78 Å", "spin_on_each_atom": {"HSE06": 0.001, "DD-PBE0": 0.001, "r²SCAN": 0.001, "PBEsol": 0.002}, "isotropic_a_MHz": {"HSE06": 1.23, "DD-PBE0": 0.56, "r²SCAN": 1.48, "PBEsol": 3.15}, "axial_b_MHz": {"HSE06": -0.27, "DD-PBE0": -0.26, "r²SCAN": -0.26, "PBEsol": -0.26}, "principal_values_in_HSE06_MHz": [1.76, 1.24, 0.69], "quadrupole_coupling_eQVzz/h_MHz": {"HSE06": 6.72, "DD-PBE0": 6.82, "r²SCAN": 6.46, "PBEsol": 6.5}, "η_in_HSE06": 0.43}, {"nucleus": "²⁹Si", "count": 1, "role": "the one with the most spin in HSE06", "place_Å": "-1.84 0.93 1.63", "neighbours": "4 O at 1.65 to 1.78 Å", "spin_on_each_atom": {"HSE06": 0.554, "DD-PBE0": 0.571, "r²SCAN": 0.544, "PBEsol": 0.492}, "spin_in_its_sphere_in_HSE06": {"s": 0.111, "p": 0.116, "d": 0.025}, "isotropic_a_MHz": {"HSE06": -1055, "DD-PBE0": -1083, "r²SCAN": -1035, "PBEsol": -945}, "axial_b_MHz": {"HSE06": -42.1, "DD-PBE0": -44.3, "r²SCAN": -41.2, "PBEsol": -35.7}, "principal_values_in_HSE06_MHz": [-1139, -1017, -1008], "axis_of_b_in_HSE06": "-0.68 0.73 -0.08"}, {"nucleus": "¹⁷O", "count": 1, "place_Å": "-1.56 1.62 3.18", "from_the_nearest_atom_with_the_most_spin_Å": 1.71, "neighbours": "2 Si at 1.59 to 1.71 Å", "spin_on_each_atom": {"HSE06": 0.116, "DD-PBE0": 0.117, "r²SCAN": 0.114, "PBEsol": 0.109}, "spin_in_its_sphere_in_HSE06": {"s": 0.016, "p": 0.066}, "isotropic_a_MHz": {"HSE06": -147, "DD-PBE0": -149, "r²SCAN": -151, "PBEsol": -140}, "core's_part_of_a_in_HSE06_MHz": 9.44, "axial_b_MHz": {"HSE06": -14.8, "DD-PBE0": -15.1, "r²SCAN": -14.9, "PBEsol": -13.2}, "principal_values_in_HSE06_MHz": [-177, -133, -131], "axis_of_b_in_HSE06": "0.52 -0.18 0.84", "quadrupole_coupling_eQVzz/h_MHz": {"HSE06": -4.32, "DD-PBE0": -4.39, "r²SCAN": -4.11, "PBEsol": -4.12}, "η_in_HSE06": 0.71}, {"nucleus": "¹⁷O", "count": 1, "place_Å": "-2.59 0.51 0.07", "from_the_nearest_atom_with_the_most_spin_Å": 1.78, "neighbours": "2 Si at 1.59 to 1.78 Å and 1 Na at 2.39 Å", "spin_on_each_atom": {"HSE06": 0.133, "DD-PBE0": 0.134, "r²SCAN": 0.131, "PBEsol": 0.125}, "spin_in_its_sphere_in_HSE06": {"s": 0.014, "p": 0.079}, "isotropic_a_MHz": {"HSE06": -130, "DD-PBE0": -133, "r²SCAN": -134, "PBEsol": -123}, "core's_part_of_a_in_HSE06_MHz": 12.3, "axial_b_MHz": {"HSE06": -17.8, "DD-PBE0": -18.2, "r²SCAN": -17.8, "PBEsol": -15.7}, "principal_values_in_HSE06_MHz": [-166, -113, -112], "axis_of_b_in_HSE06": "-0.04 0.65 0.75", "quadrupole_coupling_eQVzz/h_MHz": {"HSE06": -3.97, "DD-PBE0": -4.06, "r²SCAN": -3.72, "PBEsol": -3.71}, "η_in_HSE06": 0.78}, {"nucleus": "¹⁷O", "count": 1, "place_Å": "-0.29 0.80 1.08", "from_the_nearest_atom_with_the_most_spin_Å": 1.65, "neighbours": "1 Si at 1.65 Å, 1 Al at 1.72 Å and 1 Na at 2.19 Å", "spin_on_each_atom": {"HSE06": 0.025, "DD-PBE0": 0.024, "r²SCAN": 0.024, "PBEsol": 0.026}, "spin_in_its_sphere_in_HSE06": {"s": 0.003, "p": 0.014}, "isotropic_a_MHz": {"HSE06": -26.6, "DD-PBE0": -25.1, "r²SCAN": -28.1, "PBEsol": -29.9}, "core's_part_of_a_in_HSE06_MHz": 2.01, "axial_b_MHz": {"HSE06": -3.39, "DD-PBE0": -3.45, "r²SCAN": -3.34, "PBEsol": -3.05}, "principal_values_in_HSE06_MHz": [-33.4, -23.4, -23.1], "axis_of_b_in_HSE06": "0.74 -0.67 -0.03", "quadrupole_coupling_eQVzz/h_MHz": {"HSE06": -4.51, "DD-PBE0": -4.58, "r²SCAN": -4.32, "PBEsol": -4.29}, "η_in_HSE06": 0.38}, {"nucleus": "¹⁷O", "count": 1, "place_Å": "-2.10 -0.68 2.21", "from_the_nearest_atom_with_the_most_spin_Å": 1.73, "neighbours": "2 Si at 1.59 to 1.73 Å and 1 Na at 2.43 Å", "spin_on_each_atom": {"HSE06": 0.021, "DD-PBE0": 0.021, "r²SCAN": 0.02, "PBEsol": 0.022}, "spin_in_its_sphere_in_HSE06": {"s": 0.003, "p": 0.01}, "isotropic_a_MHz": {"HSE06": -26.8, "DD-PBE0": -24.3, "r²SCAN": -28.2, "PBEsol": -32.1}, "core's_part_of_a_in_HSE06_MHz": 1.37, "axial_b_MHz": {"HSE06": -2.6, "DD-PBE0": -2.66, "r²SCAN": -2.52, "PBEsol": -2.32}, "principal_values_in_HSE06_MHz": [-32.0, -24.3, -24.1], "axis_of_b_in_HSE06": "-0.44 0.88 -0.16", "quadrupole_coupling_eQVzz/h_MHz": {"HSE06": -5.11, "DD-PBE0": -5.18, "r²SCAN": -4.89, "PBEsol": -4.87}, "η_in_HSE06": 0.61}, {"nucleus": "¹⁷O", "count": 1, "place_Å": "-4.66 3.45 2.20", "from_the_nearest_atom_with_the_most_spin_Å": 3.83, "neighbours": "2 Si at 1.60 to 1.61 Å", "spin_on_each_atom": {"HSE06": 0.028, "DD-PBE0": 0.028, "r²SCAN": 0.028, "PBEsol": 0.028}, "spin_in_its_sphere_in_HSE06": {"s": 0.001, "p": 0.003}, "isotropic_a_MHz": {"HSE06": -12.5, "DD-PBE0": -11.2, "r²SCAN": -15.0, "PBEsol": -16.5}, "core's_part_of_a_in_HSE06_MHz": 0.35, "axial_b_MHz": {"HSE06": -0.93, "DD-PBE0": -0.97, "r²SCAN": -1.02, "PBEsol": -0.72}, "principal_values_in_HSE06_MHz": [-14.3, -11.6, -11.5], "axis_of_b_in_HSE06": "-0.69 0.69 0.23", "quadrupole_coupling_eQVzz/h_MHz": {"HSE06": -5.38, "DD-PBE0": -5.47, "r²SCAN": -5.14, "PBEsol": -5.09}, "η_in_HSE06": 0.17}], "agreement_between_methods": {"about": "Each is against HSE06. The overlap is 1 − Σ|s − s′|/Σ(|s| + |s′|) over all atoms, and is 1 where their spins are the same. The counts and the mean are over the shells above that have a principal value of 5 MHz or more in HSE06, and the mean is of the changes' sizes, in the principal value whose axis lies nearest to that of HSE06's largest.", "DD-PBE0": {"overlap_of_the_atoms'_spins": 0.98, "shells_with_the_same_sign_of_a": "7 of 7", "same_strongest_shell": true, "mean_change_in_the_largest_principal_value_percent": 7}, "r²SCAN": {"overlap_of_the_atoms'_spins": 0.98, "shells_with_the_same_sign_of_a": "7 of 7", "same_strongest_shell": true, "mean_change_in_the_largest_principal_value_percent": 7}, "PBEsol": {"overlap_of_the_atoms'_spins": 0.92, "shells_with_the_same_sign_of_a": "7 of 7", "same_strongest_shell": true, "mean_change_in_the_largest_principal_value_percent": 19}}, "host_crystal": {"space_group": "P3_221", "primitive_cell_Å": ["4.9192 0.0000 0.0000", "-2.4596 4.2602 0.0000", "0.0000 0.0000 5.4160"], "supercell_matrix": [[-2, 1, 0], [-2, -3, 0], [2, 1, 2]], "nearest_image_Å": 13}, "run_times": ["a rough start in PBEsol or PBEsol+U, an HSE06 relaxation, and the couplings in HSE06 and then in the three other methods, in VASP (145 atoms): 5,392 s on 16 vCPUs (AMD EPYC)."]}